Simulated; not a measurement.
{"formula": "SrCa2YS4", "space_group": "P2/m", "property": "relaxed structure and formation energy", "method": {"name": "r²SCAN", "program": "dft", "known_error": "On compounds other than oxides and halides in our tests, it missed measured formation enthalpies by 0.06 eV per atom and volumes by 1.6% on average. Its competing phases and elements may have used any of our builds. Put on one zero, their energies agreed within 0.13 meV per atom in nine of ten, but about one magnetic run in fifty ended in another state."}, "notes": ["A learned potential took the relaxation's first steps, and DFT finished it. No distortion of lower symmetry was looked for, except any that an order of spins or orbitals brings, so the crystal may be unstable against one.", "The hull is built from a list of measured and predicted phases of these elements, in the same method. Most of those were relaxed by a learned potential and then loosely by DFT, which in a few left the potential's cell as it was.", "In our tests the cohesive energies of 22 transition metals missed by 0.4 eV per atom on average, and a compound carries its elements' errors in proportion.", "The states at the Fermi level are averaged over about 0.1 eV.", "A label such as Ca1 counts that element's sites, in the structure's order.", "Our list of phases has no other structure of this formula, so none was compared."], "values": {"formation_energy_eV_per_atom": -2.373, "energy_above_hull_meV_per_atom": 40, "cohesive_energy_eV_per_atom": 5.11, "band_gap_eV": 0.0, "states_at_fermi_level_per_eV_per_atom": 0.23, "unenhanced_sommerfeld_coefficient_mJ_per_K2_per_mol_of_atoms": 0.55, "density_g_per_cm3": 3.41, "volume_Å3_per_atom": 23.41, "magnetic_order": "none", "dimensions_of_bonding": 3, "is_polar": false, "nearest_neighbours_Å": {"Ca–S": 2.81, "Y–S": 2.81, "Sr–S": 2.91}, "neighbours": {"Sr": "6 S (2 at 2.91 and 4 at 2.92 Å) [SrS₆ octahedron]", "Ca1": "6 S (4 at 2.90 and 2 at 2.91 Å) [CaS₆ octahedron]", "Ca2": "6 S at 2.81 Å [CaS₆ octahedron]", "Y": "6 S (2 at 2.81 and 4 at 2.83 Å) [YS₆ octahedron]", "S1": "3 Ca (1 at 2.81 and 2 at 2.90 Å), 2 Y at 2.83 Å and 1 Sr at 2.91 Å", "S2": "3 Ca (2 at 2.81 and 1 at 2.91 Å), 1 Y at 2.81 Å and 2 Sr at 2.92 Å"}, "lowest_mixture_of_other_formulas": [{"formula": "CaS", "space_group": "Fm-3m", "share_of_atoms": 0.375, "formation_energy_eV_per_atom": -2.461, "structure_is_from": "the Materials Project"}, {"formula": "CaY2S3", "space_group": "P-3m1", "share_of_atoms": 0.375, "formation_energy_eV_per_atom": -2.333, "structure_is_by_analogy": true}, {"formula": "SrS", "space_group": "Fm-3m", "share_of_atoms": 0.25, "formation_energy_eV_per_atom": -2.464, "structure_is_from": "the Materials Project"}], "energy_above_that_mixture_meV_per_atom": 40}, "structure": {"cell": {"a": 6.992, "b": 4.033, "c": 7.036, "beta": 109.28}, "sites": [["Sr", "1a", 0, 0, 0], ["Ca", "1e", 0.5, 0.5, 0], ["Ca", "1g", 0.5, 0, 0.5], ["Y", "1f", 0, 0.5, 0.5], ["S", "2m", 0.2486, 0, 0.7392], ["S", "2n", 0.2554, 0.5, 0.2639]], "relaxed_in": "r²SCAN", "before_relaxation": {"source": "a calculated one from the Alexandria database", "space_group": "P2/m", "cell": {"a": 7.012, "b": 4.047, "c": 7.058, "beta": 109.32}, "sites": [["Sr", "1a", 0, 0, 0], ["Ca", "1e", 0.5, 0.5, 0], ["Ca", "1g", 0.5, 0, 0.5], ["Y", "1f", 0, 0.5, 0.5], ["S", "2m", 0.2484, 0, 0.7392], ["S", "2n", 0.2554, 0.5, 0.2638]]}}, "notes_on_the_results": {"notes": ["Through its 6 S, Sr shares edges with 2 Sr, 6 Ca and 4 Y, and corners with 6 Ca. Through its 6 S, Ca1 shares edges with 4 Sr, 6 Ca and 2 Y, and corners with 6 Y. Through its 6 S, Ca2 shares edges with 2 Sr, 6 Ca and 4 Y, and corners with 6 Sr. Through its 6 S, Y shares edges with 4 Sr, 6 Ca and 2 Y, and corners with 6 Ca.", "The formation energy is relative to fcc Sr (ferromagnetic in r²SCAN, unlike the real metal; the moments lower that metal by about 8 meV per Sr atom), fcc Ca, hcp Y (ferromagnetic in r²SCAN, unlike the real metal; the moments lower that metal by about 40 meV per Y atom) and orthorhombic S₈.", "No lower state came from starting with parallel or opposed spins."]}, "run_times": {"relaxation_and_ground_state": ["The learned potential PET-MAD, first guess at the structure, which DFT may not use (8 atoms): 12 s on 4 vCPUs (AMD EPYC).", "r²SCAN single point, 9 runs (8 atoms): from 9 s (168 k-points, light settings) to 17 s (168 k-points, spin-polarised, light settings) on 4 vCPUs (AMD EPYC), summing to 1.8 min.", "r²SCAN single point, 5 runs: from 9 s (8 atoms, 432 k-points) to 12 s (16 atoms, 90 k-points, spin-polarised, light settings) on 16 vCPUs (AMD EPYC), summing to 52 s.", "r²SCAN relaxation (8 atoms, 224 k-points, 4 steps): 9 s on 16 vCPUs (AMD EPYC).", "r²SCAN single point with band energies (8 atoms, 240 k-points, bands at 298 k-points): 12 s on 16 vCPUs (AMD EPYC).", "Together these used 27 vCPU-minutes."]}}